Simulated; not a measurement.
{"formula": "C10H9N3O3", "space_group": "P-1", "property": "effective masses", "method": {"name": "r²SCAN+rVV10 without spin–orbit coupling or phonons, as the bare bands' conductivity masses, averaged over each edge's carriers at 300 K", "program": "The DFT code and BoltzTraP2 26.3.1"}, "notes": ["A carrier's mass is the harmonic mean over directions.", "The distance to the next band is the least at one k-point, among the states within 0.1 eV of the edge.", "Values are capped at 50 mₑ. A heavier mass is only rough, and the interpolation's noise can make it far too light.", "Coordinates of k are in the reciprocal axes of the conventional cell.", "The remaining notes are on the crystal's structure and ground state.", "In a crystal of molecules, the gap in r²SCAN+rVV10 was typically 35 to 45% narrower than by G₀W₀ in our tests."], "caution": "Some of these results are doubtful; see the notes after them.", "values": {"electron_mass_mₑ": 3.7, "electron_masses_by_direction_mₑ": {"at 19° from [110]": 1.9, "at 8° from [1−10]": 4.2, "at 2° from the normal to the ab plane": 20}, "electron_density_of_states_mass_mₑ": 4.3, "effective_density_of_conduction_states_at_300_K_per_cm3": 2.3e+20, "conduction_bottom_at": "zone-boundary point k = (0.5, 0, 0.5)", "distance_to_the_next_conduction_band_eV": 0.0, "hole_mass_mₑ": 12, "hole_masses_by_direction_mₑ": {"at 14° from [01−1]": 5.0, "at 11° from a": 30, "at 26° from [1−1−1]": "over 50"}, "hole_density_of_states_mass_mₑ": 15, "effective_density_of_valence_states_at_300_K_per_cm3": 1.5e+21, "valence_top_at": "near k = (−0.05, 0.27, 0.17)", "distance_to_the_next_valence_band_eV": 0.02}, "structure": {"cell": {"a": 5.383, "b": 6.499, "c": 13.021, "alpha": 90.7, "beta": 84.45, "gamma": 76.42}, "sites": [["C", "2i", 0.0063, 0.242, 0.4227], ["C", "2i", 0.0133, 0.4372, 0.3674], ["C", "2i", 0.0348, 0.7967, 0.2581], ["C", "2i", 0.166, 0.2039, 0.0984], ["C", "2i", 0.192, 0.2115, 0.6823], ["C", "2i", 0.2015, 0.3922, 0.6282], ["C", "2i", 0.2408, 0.4504, 0.3097], ["C", "2i", 0.2518, 0.6293, 0.2548], ["C", "2i", 0.256, 0.0143, 0.1425], ["C", "2i", 0.3062, 0.3276, 0.0286], ["H", "2i", 0.2032, 0.8967, 0.4881], ["H", "2i", 0.2074, 0.4617, 0.9], ["H", "2i", 0.2582, 0.493, 0.0569], ["H", "2i", 0.3577, 0.0786, 0.6782], ["H", "2i", 0.3763, 0.4005, 0.5815], ["H", "2i", 0.4087, 0.3195, 0.3073], ["H", "2i", 0.4283, 0.637, 0.2093], ["H", "2i", 0.4461, 0.9105, 0.1377], ["H", "2i", 0.5129, 0.2642, 0.0313], ["O", "2i", 0.1984, 0.0932, 0.4211], ["O", "2i", 0.2169, 0.7613, 0.5278], ["O", "2i", 0.2393, 0.3165, 0.9258], ["N", "2i", 0.048, 0.9757, 0.1993], ["N", "2i", 0.0892, 0.7295, 0.8696], ["N", "2i", 0.162, 0.8662, 0.8087]], "relaxed_in": "r²SCAN+rVV10", "starting_structure": "a measured one from the Crystallography Open Database"}, "ground_state": {"method": "r²SCAN+rVV10", "program": "dft", "energy_above_hull_meV_per_atom": 261, "magnetic_order": "none"}, "notes_on_the_results": {"notes": ["Holes, whose edge lies at a point near k = (−0.05, 0.27, 0.17): 4.99 mₑ at 14° from [01−1], 30.2 at 11° from a and 62 at 26° from [1−1−1], with a harmonic mean of 12.0. Their density-of-states mass, with all bands and valleys, is 15.3 mₑ. At the edge's own wavevector, the next band lies 0.20 eV lower. Among the states within 0.1 eV of the edge, that vertical distance falls to about 0.02 eV.", "HSE06 puts the valence top at Γ, so the holes' masses may differ from these."], "on_the_method": {"known_error": "We have no test on crystals of molecules or on bands as narrow as its electrons' and holes', whose masses depend strongly on the functional, and whose real carriers often hop as small polarons."}}, "run_times": {"this_property": ["r²SCAN+rVV10 single point with band energies, 6 runs (50 atoms, 24 k-points): from 8 s (bands at 1 k-point) to 33 s (bands at 320 k-points) on 16 vCPUs (AMD EPYC), summing to 2.4 min.", "BoltzTraP2, band interpolation and Boltzmann transport (50 atoms, 8 bands, 594 irreducible k-points): 7 s on 4 vCPUs (AMD EPYC).", "Together these used 38 vCPU-minutes."]}}